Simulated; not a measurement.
{"formula": "La3Mg2Ag3In", "space_group": "Amm2", "property": "phonon-limited electrical resistivity", "method": {"name": "Harmonic phonons and their coupling to the electrons by linear response in r²SCAN, without spin–orbit coupling, and then the Boltzmann equation, whose result our own script scales to the converged plasma energy", "program": "dft", "known_error": "In our tests it gave 0.35 to 1.6 times the measured resistivities of 37 compounds, and typically 0.85 times."}, "notes": ["The mesh of phonons stands for a supercell 13 Å wide. The electrons' smearing of 0.4 eV, with which the phonons were calculated, can hide a weak charge-density wave. For the sums over the Fermi surface, the phonons and their coupling were interpolated onto a much denser mesh.", "The resistivity that is given without an axis is the inverse of the conductivity's mean over directions, the mean free path is a mean too, and the plasma energy a root mean square.", "In our tests on 20 superconductors, λ in r²SCAN was typically 1.5 times the value inferred from experiment."], "caution": "Some of these results are doubtful; see the notes after them.", "values": {"resistivity_300K_microohm_cm": 88, "resistivity_by_axis_300K_microohm_cm": {"a": 53, "b": 130, "c": 130}, "resistivity_rise_300K_percent_per_K": 0.34, "resistivity_77K_microohm_cm": 19, "resistivity_of_8nm_wire_along_best_of_three_axes_300K_microohm_cm": 60, "current_weighted_mean_free_path_300K_nm": 2.3, "drude_lifetime_300K_fs": 6.2, "electronic_thermal_conductivity_by_wiedemann_franz_300K_W_per_m_K": 8.4, "plasma_energy_eV": 3.0, "plasma_energy_by_axis_eV": {"a": 3.9, "b": 2.4, "c": 2.5}, "root_mean_square_fermi_speed_1e6_m_per_s": 0.31, "states_of_both_spins_at_fermi_level_per_eV_per_atom": 0.95, "electron_phonon_coupling_lambda": 0.65, "transport_electron_phonon_coupling": 0.67, "phonon_energy_below_which_half_of_the_transport_coupling_lies_meV": 8.1, "phonon_energy_below_which_half_of_the_resistivity_at_77K_lies_meV": 7.6}, "structure": {"cell": {"a": 4.492, "b": 13.354, "c": 7.819}, "sites": [["La", "2a", 0, 0, 0], ["La", "4d", 0, 0.2039, 0.3639], ["Mg", "4e", 0.5, 0.1173, 0.6906], ["Ag", "2a", 0, 0, 0.5851], ["Ag", "4e", 0.5, 0.1682, 0.0695], ["In", "2b", 0.5, 0, 0.3374]], "relaxed_in": "r²SCAN", "starting_structure": "a calculated one, made by putting other elements into a structure from the Materials Project or the Crystallography Open Database and relaxing it with the learned potential PET-OMat"}, "ground_state": {"method": "r²SCAN", "program": "dft", "energy_above_hull_meV_per_atom": 9, "magnetic_order": "none"}, "notes_on_the_results": {"notes": ["The density of states is averaged over much less than 0.1 eV, and a mean over that range differs from it.", "In μΩ cm, the resistivity is 1207 times the transport coupling, λ_tr, over the square of the plasma energy in eV, times 0.99 for how fully 300 K excites the phonons, and times 1.00 for the rest: the current favours the states that scatter least, and the bands change within kT of the Fermi level. The rise with temperature and the value at 77 K are by Ziman's formula, which at 77 K lay 10 to 80% above the full Boltzmann equation in our tests.", "The mean free path is so short that a real crystal's resistivity would begin to saturate, below the value given. The wire is a square one along a, the best of three directions at right angles, whose walls scatter every electron diffusely. Wires in other directions may differ: in our two tests on cubic metals, they gave up to 7% more in NiAl, and about twice as much in ReO₃.", "The mean free path isn't scaled to the converged plasma energy, and its convergence with the mesh for the Fermi surface wasn't checked. With an eighth of the points on the mesh for the Fermi surface, the resistivity comes out within 1%, and the wire's differs by under 1%. The full mesh's density of states is within 3% of the converged one. The phonons' own mesh wasn't refined. The phonons were calculated directly at none of the wavevectors that would double the primitive cell, so an instability there could be missed."]}, "run_times": {"this_property": ["r²SCAN single point, 2 runs (9 atoms): 10 s (45 k-points) and 53 s (384 k-points) on 4 vCPUs (Intel Xeon).", "r²SCAN relaxation (9 atoms, 180 k-points, 2 steps): 12 s on 16 vCPUs (Intel Xeon).", "r²SCAN DFPT electron–phonon coupling with its ground state, Boltzmann resistivity and Eliashberg equations (9 atoms, 72 k-points, 9-point q-mesh, 1,944-point fine k- and q-mesh): 24 min on 60 vCPUs (Intel Xeon).", "Together these used 24 vCPU-hours."]}}